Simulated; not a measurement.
{"material": "amorphous Sn₅₂Ge₃₀In₁₈ oxide", "nominal_atomic_percent": {"Ge": 10.31, "In": 6.19, "O": 65.64, "Sn": 17.87}, "how_its_cells_were_made": "The learned potential PET-MAD-S 1.6 cooled 6 melts of about 98 atoms (starting temperature 3400 to 4100 K) at 76 to 91 K/ps, with its pressure corrected to DFT's, to 45% of their starting temperature, and then to 300 K in a few ps. VASP, in r²SCAN+rVV10 without spin, then relaxed each glass's atoms and volume at 0 K. Springs kept the hot anions from pairing. So fast a quench leaves more disorder than a real glass has, and the composition may really crystallise or unmix.", "cells": 6, "density": {"method": "The volume that VASP's r²SCAN+rVV10 gave after the learned potential's quench.", "known_error": "It was 4% from the measured density (root mean square) in 45 oxide glasses and dense films.", "g_per_cm3": 6.12}, "thermal_conductivity": {"method": "Calculated by the harmonic theory of Allen and Feldman, in r²SCAN+rVV10 without spin, by our plane-wave PAW DFT code. That relaxed each cell's atoms again at its volume, to 0.003 eV/Å, and found its force constants by perturbation theory, at 500 eV and Γ. They were interpolated to 4×4×4 wavevectors, with the long-ranged forces of the Born charges. A mode's diffusivity sums its couplings to the others by the heat flux, and we gave that sum's delta function a Gaussian's standard deviation of 1.1 meV, which is four spacings of the lower half of the modes. The modes have Bose–Einstein statistics, and the structure is frozen at every temperature. Anharmonicity, the long free paths of sound waves, any electrons' heat and a film's interfaces are left out.", "known_error": "It usually reads low, and it failed its check on films. For about 55 bulk oxide glasses at room temperature, it gave a median 0.8 of the measured value, and 0.65 to 1.1 for eight in ten. About a quarter of those were measured as diffusivities, which we multiplied by our own heat capacities. For 19 oxide and nitride films the median was 0.8 too, but that range was 0.5 to 1.6, and it predicted the changes between one laboratory's films no better than assuming none. In–Zn and In–Ga–Zn oxides read 0.45 to 0.75, and no oxide of Hf or Zr could be checked. Other temperatures are nearly unchecked, and the cold values can be much lower still, as Si₃N₄'s was at 100 K.", "numerical_tests": "In tests on three to fourteen oxide cells each, other k-points, a higher cutoff or HSE06 moved the value at 300 K by under 2%. Twice the atoms moved Al₂O₃'s by 2%, and SiO₂'s by −1 ± 8%. VASP's force constants, with our own sum, agreed within 3% in two cells.", "at_300_k_w_per_m_k": 0.76, "its_standard_error_over_the_cells": 0.02, "by_cell_at_300_k_w_per_m_k": {"1": 0.767, "2": 0.807, "3": 0.786, "4": 0.731, "5": 0.778, "6": 0.691}, "thermal_diffusivity_at_300_k_mm2_per_s": 0.311, "by_temperature_w_per_m_k": {"100 K": 0.417, "150 K": 0.554, "200 K": 0.647, "250 K": 0.713, "300 K": 0.76, "400 K": 0.818, "500 K": 0.85, "600 K": 0.87}}, "minimum_thermal_conductivity": {"method": "Cahill and Pohl's formula, for comparison, with the speeds of sound from Voigt's averages of VASP's r²SCAN+rVV10 elastic constants. For those a learned potential proposed how the ions follow a strain.", "known_error": "For about 75 oxides and nitrides, the value at 300 K was a median 1.0 times the measured one, and 0.7 to 1.6 for eight in ten. Such cells' Young's moduli average about a fifth under the measured ones, so the speeds are probably a tenth low.", "longitudinal_and_transverse_speeds_km_per_s": [5.12, 2.68], "at_300_k_w_per_m_k": 0.96, "at_high_temperature_w_per_m_k": 1.1}, "thermodynamics": {"method": "Our harmonic sums over the same r²SCAN+rVV10 modes of our DFT code, at constant volume.", "known_error": "They weren't checked against measurements. They leave out anharmonicity, expansion, the glass transition and the configurational entropy.", "heat_capacity_j_per_g_k": {"100 K": 0.167, "150 K": 0.248, "200 K": 0.313, "250 K": 0.362, "300 K": 0.399, "400 K": 0.448, "500 K": 0.476, "600 K": 0.493}, "vibrational_entropy_at_300_k_j_per_k_and_mole_of_atoms": 19.5, "zero_point_energy_mev_per_atom": 71.0}, "vibrations": {"method": "Our sums over the same harmonic r²SCAN+rVV10 modes and Allen–Feldman diffusivities of our DFT code, with the cells pooled. A participation ratio is 1 where all atoms share a mode's energy equally.", "known_error": "They weren't checked against measurements. In four cells of various glasses, VASP's wavenumbers agreed within about 5 cm⁻¹ (root mean square). So small a cell describes the lowest band poorly, and overstates a localised mode's participation ratio.", "columns": ["per cent of the modes", "their mean diffusivity in mm²/s", "per cent of the conductivity at 300 K", "their mean participation ratio at Γ", "per cent of the infrared intensity at Γ, by the Born charges of every cell"], "by_wavenumber_per_cm": {"0 to 50": [1.6, 0.881, 5.9, 0.16, 0.2], "50 to 100": [7.1, 0.514, 15.7, 0.27, 1.0], "100 to 150": [9.6, 0.434, 17.5, 0.32, 1.7], "150 to 200": [9.4, 0.38, 14.6, 0.38, 3.9], "200 to 250": [9.1, 0.318, 11.4, 0.41, 5.7], "250 to 300": [8.5, 0.253, 8.1, 0.38, 7.5], "300 to 350": [6.2, 0.21, 4.7, 0.34, 6.9], "350 to 400": [5.3, 0.181, 3.2, 0.27, 6.9], "400 to 450": [5.7, 0.185, 3.3, 0.25, 9.4], "450 to 500": [6.2, 0.238, 4.2, 0.27, 13.4], "500 to 550": [5.8, 0.238, 3.7, 0.26, 9.2], "550 to 600": [4.7, 0.231, 2.6, 0.23, 7.7], "600 to 650": [4.1, 0.184, 1.6, 0.17, 5.5], "650 to 700": [4.2, 0.178, 1.4, 0.16, 5.9], "700 to 750": [4.2, 0.143, 1.0, 0.13, 5.1], "750 to 800": [3.6, 0.114, 0.6, 0.11, 4.2], "800 to 850": [3.0, 0.082, 0.3, 0.08, 3.3], "850 to 900": [1.1, 0.048, 0.1, 0.04, 1.4], "900 to 950": [0.6, 0.025, 0.0, 0.02, 1.0], "950 to 1000": [0.1, 0.009, 0.0, 0.01, 0.1]}}, "dielectric_response": {"method": "Perturbation theory in r²SCAN+rVV10 by our DFT code, on a shifted 2×2×2 mesh, with the ions' part from the harmonic modes at Γ. One soft mode can dominate that part in a cell, so these are medians over every cell.", "known_error": "These weren't themselves checked against measurements. In 356 oxide cells both constants were a median 2% above those of a method in VASP, whose static constant erred by about 25% against measured oxides. That one was 1.6 to 1.8 times too high for five of nine films with much La or Zr, and only 0.4 to 0.6 of the four highest measured constants, those of Nb₂O₅, SrTa₂O₆, LaLuO₃ and a bismuth borate.", "electronic_dielectric_constant": 4.09, "static_dielectric_constant": 14.1, "mean_born_charges_e": {"Ge": 3.69, "In": 3.44, "O": -2.02, "Sn": 4.1}}, "run_times": ["r²SCAN+rVV10 relaxation, perturbation theory with a field and Allen–Feldman sums in our DFT code, 6 runs (96 to 102 atoms): 577 to 754 s each on 16 vCPUs (AMD EPYC)."]}